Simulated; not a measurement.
{"formula": "PdSO4", "space_group": "C2/c", "property": "band gap under pressure", "method": {"name": "r²SCAN, from cells of slightly less and more volume with the shape and atoms relaxed, at 0 K", "program": "dft", "known_error": "In our tests of r²SCAN on nine mostly stiff crystals without moments, the gap's dE/d ln V was on average 1.0 eV from the measured one and its dE/dP 7 meV per GPa, though a soft crystal's error per GPa can be many times that."}, "notes": ["The remaining notes are on the crystal's structure and ground state.", "In our tests on compounds of Rh, Ir, Pd, Pt or Au with oxygen or a halogen, the gap in r²SCAN was typically 30 to 50% narrower than HSE06's, which may itself be too wide."], "caution": "Some of these results are doubtful; see the notes after them.", "structure": {"cell": {"a": 7.471, "b": 6.02, "c": 7.691, "beta": 99.67}, "sites": [["Pd", "4c", 0.25, 0.25, 0], ["S", "4e", 0, 0.0779, 0.25], ["O", "8f", 0.0135, 0.2173, 0.0932], ["O", "8f", 0.1682, 0.0577, 0.7856]], "relaxed_in": "r²SCAN", "starting_structure": "a calculated one from the Materials Project"}, "values": {"gap_slope_with_pressure_meV_per_GPa": 26.9, "gap_slope_with_log_volume_eV": -0.49, "least_direct_gap_slope_with_log_volume_eV": -0.55, "hydrostatic_bulk_modulus_GPa": 18.4}, "ground_state": {"method": "r²SCAN", "program": "dft", "energy_above_hull_meV_per_atom": 9, "band_gap_eV": 1.47, "magnetic_order": "none"}, "notes_on_the_results": {"notes": ["With 2% less and more volume (steps of 0.02 in ln V), and the shape and atoms relaxed, the pressure changes by +0.34 and −0.40 GPa, which is a bulk modulus of 18.4 GPa. Each 1% of volume changes a by −0.48%, b by 1.75% and c by −0.15%, and the angles too.", "The r²SCAN gap changes by +10 meV when squeezed and by −10 meV when stretched, so dE/d ln V is −0.49 eV and dE/dP is 26.9 meV per GPa.", "The least direct gap changes by +12 meV when squeezed and by −10 meV when stretched, so its dE/d ln V is −0.55 eV and its dE/dP is 29.9 meV per GPa.", "A slope of under 1 eV in the volume is within the method's error, so even its sign is unsure.", "The remaining notes are on the crystal's structure and ground state.", "The crystal lies 9 meV per atom above another structure of this formula, one from OQMD in space group P4_2/m."]}, "run_times": {"this_property": ["r²SCAN relaxation in a fixed cell, 9 runs (12 atoms, 240 k-points): from 6 s (2 steps) to 13 s (4 steps) on 16 vCPUs (AMD EPYC), summing to 91 s.", "r²SCAN single point with band energies, 3 runs (12 atoms, bands at 54 k-points): from 7 s (48 k-points) to 8 s (63 k-points) on 4 vCPUs (AMD EPYC), summing to 23 s.", "Together these used 26 vCPU-minutes."]}}